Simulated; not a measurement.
{"formula": "InBrCl2", "space_group": "P-1", "property": "relaxed structure and formation energy", "method": {"name": "r²SCAN+rVV10", "program": "dft", "known_error": "On layered crystals in our tests, it missed measured formation enthalpies by 0.08 eV per atom and volumes by 1.9% on average. Its competing phases and elements may have used any of our builds. Put on one zero, their energies agreed within 0.13 meV per atom in nine of ten, but about one magnetic run in fifty ended in another state."}, "notes": ["A learned potential took the relaxation's first steps, and DFT finished it. No distortion of lower symmetry was looked for, except any that an order of spins or orbitals brings, so the crystal may be unstable against one.", "The hull is built from a list of measured and predicted phases of these elements, in the same method. Most of those were relaxed by a learned potential and then loosely by DFT, which in a few left the potential's cell as it was.", "A label such as Cl1 counts that element's sites, in the structure's order.", "The formation energy is relative to fcc In, solid Br₂ and Cl₂ molecules.", "Our list of phases has no other structure of this formula, so none was compared.", "The gap of a halide in r²SCAN+rVV10 is typically 25 to 35% too narrow, by our tests."], "values": {"formation_energy_eV_per_atom": -1.308, "energy_above_hull_meV_per_atom": 2, "cohesive_energy_eV_per_atom": 3.0, "band_gap_eV": 3.66, "gap_is_direct": false, "least_direct_gap_eV": 3.68, "density_g_per_cm3": 3.94, "volume_Å3_per_atom": 27.95, "magnetic_order": "none", "dimensions_of_bonding": 2, "is_polar": false, "nearest_neighbours_Å": {"In–Cl": 2.54, "In–Br": 2.67}, "neighbours": {"In": "4 Cl at 2.54 Å and 2 Br at 2.67 Å [InCl₄Br₂ octahedron, angles 86 to 93°]", "Br": "2 In at 2.67 Å (92° apart)", "Cl1": "2 In at 2.54 Å (94° apart)", "Cl2": "2 In at 2.54 Å (94° apart)"}, "shortest_distances_of_other_pairs_Å": {"In–In": 3.72}, "lowest_mixture_of_other_formulas": [{"formula": "InCl3", "space_group": "C2/m", "share_of_atoms": 0.667, "formation_energy_eV_per_atom": -1.461, "structure_is_by_analogy": true}, {"formula": "InBr3", "space_group": "C2/m", "share_of_atoms": 0.333, "formation_energy_eV_per_atom": -1.007, "structure_is_from": "the Materials Project"}], "energy_above_that_mixture_meV_per_atom": 2}, "structure": {"cell": {"a": 6.415, "b": 6.555, "c": 7.126, "alpha": 90.77, "beta": 116.61, "gamma": 119.08}, "sites": [["In", "2i", 0.1678, 0.3346, 0.0005], ["Br", "2i", 0.0088, 0.0841, 0.2545], ["Cl", "2i", 0.3021, 0.7205, 0.2381], ["Cl", "2i", 0.3398, 0.567, 0.7643]], "relaxed_in": "r²SCAN+rVV10", "before_relaxation": {"source": "a calculated one from the Open Quantum Materials Database", "space_group": "P-1", "cell": {"a": 6.536, "b": 6.702, "c": 7.628, "alpha": 90.82, "beta": 115.3, "gamma": 119.08}, "sites": [["In", "2i", 0.167, 0.3336, 0], ["Br", "2i", 0.0104, 0.0795, 0.2396], ["Cl", "2i", 0.2848, 0.7077, 0.2198], ["Cl", "2i", 0.3501, 0.5631, 0.7807]]}}, "notes_on_the_results": {"notes": ["Through its 2 Br and 4 Cl, In shares edges with 3 In.", "The strongest bonds, judged by their lengths, form layers, and the shortest contact between those is Br–Br at 3.71 Å.", "No moments survive from a start with parallel spins.", "The band gap is indirect, from a point near k = (0.21, 0.25, −0.19) to Γ. The least direct gap lies at Γ. Here k is in the reciprocal axes of the conventional cell."]}, "run_times": {"relaxation_and_ground_state": ["The learned potential PET-MAD, first guess at the structure, which DFT may not use (8 atoms): 15 s on 4 vCPUs (AMD EPYC).", "r²SCAN+rVV10 single point (8 atoms, 48 k-points, spin-polarised): 19 s on 4 vCPUs (Intel Xeon).", "r²SCAN+rVV10 relaxation, 2 runs (8 atoms): 11 s (210 k-points, 2 steps) and 12 s (48 k-points, 7 steps) on 16 vCPUs (Intel Xeon).", "r²SCAN+rVV10 single point with band energies (8 atoms, 48 k-points, bands at 197 k-points): 5 s on 16 vCPUs (AMD EPYC).", "r²SCAN+rVV10 single point with band energies, 2 runs (8 atoms, 48 k-points): 16 s (bands at 15 k-points) and 18 s (bands at 37 k-points) on 4 vCPUs (Intel Xeon).", "Together these used 12 vCPU-minutes."]}}